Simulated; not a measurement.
{"material": "amorphous Ga₀.₆Be₀.₄O₀.₇₉N₀.₃₄ on GaN", "family": "amorphous insulators on GaN and silicon carbide", "design": {"channel": "GaN", "host": "Ga", "guest": "Be", "share": 0.4, "nitrogen": 0.3}, "what": "one periodic stack of amorphous Ga₀.₆Be₀.₄O₀.₇₉N₀.₃₄ and GaN(0001), with two interfaces", "formula": "Be28Ga162H18N146O61", "method": "Quenched from the melt with the learned potential PET-MAD, and partly relaxed in r²SCAN with the channel's inner planes held. The barriers use this stack's line-up, HSE06 edges for the channel, and dielectric-dependent PBE0 edges for the vibrating glass. The channel is two mirrored halves, whose backs are capped with hydrogen and face each other across a gap.", "check_against_measurements": {"summary": "Barriers for holes were compared with 18 photoemission values from three groups, mostly of simple oxides on GaN. A change of insulator within one group's values was 0.63 eV off, against 1.03 eV for predicting no change, but among the metal oxides alone it was hardly better than predicting no change. Barriers for electrons failed the same check (1.6 eV off, no better than no change), and oxynitrides, the interface's own dipole and the other properties are unchecked.", "properties": {"barrier for holes": {"bar": "missed, with an error in a change of 0.63 eV, where 0.5 was allowed and predicting no change gives 1.03", "least_change_taken_as_resolved": "0.65 eV"}}, "failed": {"barrier for electrons": "an error in a change of 1.63 eV, against a bar of 0.50 and 1.60 for predicting no change"}}, "known_limit": "Against 12 measured cases on GaN and SiC, ten of this method's conduction edges were within about 0.8 eV, as often high as low. MgO's was about 3 eV too low, and that of an oxide of Al and Ti 1.5 eV too high. So a change in the barrier for electrons between insulators was no better than predicting none.", "caveats": ["By our own rule, a cell is partly crystallised if its cations' strongest Bragg peak is over half a perfect crystal's. Glassy ones have 0.15 to 0.4 of it, and some lie between.", "The hybrid's gaps of these glasses can miss those of real films by about 2 eV either way. Silica's is 9.9 eV against a measured 8.9 (Afanas'ev and Stesmans, 2000), and MgO's barriers on GaN are 2.3 eV for holes and 0.1 for electrons, against a measured 1.2 and 2.8 (Supardan and colleagues, 2019)."], "against_photoemission": "This very pair wasn't compared. In the check's Ga₂O₃ on GaN, the insulator's conduction edge over the channel's valence edge is 0.38 eV below one group's measured value, and the barrier for holes is within 0.1 eV of one group's measured value. Nitrogen moves the valence edge, and this design may miss by another amount.", "quench_ps": 13.8, "partly_crystallised": false, "strongest_bragg_peak_of_the_cations": 0.155, "barriers_ev": {"electrons": 0.972, "holes": 0.312}, "r2scan_gap_at_one_k_point_ev": 1.313, "largest_force_left_ev_angstrom": 0.118, "structure_from_learned_potential": {"lattice_angstrom": [[9.567, 5.524, 0.0], [-9.567, 5.524, 0.0], [0.0, 0.0, 48.43]], "sites_fractional": [["Ga", 0.0025, 0.5024, 0.5771], ["Ga", 0.1746, 0.8337, 0.5807], ["Ga", 0.004, 0.9995, 0.581], ["Ga", 0.1676, 0.3329, 0.5771], ["Ga", 0.337, 0.6663, 0.576], ["Ga", 0.3338, 0.1638, 0.5811], ["Ga", 0.5023, 0.5009, 0.5772], ["Ga", 0.6686, 0.8301, 0.581], ["Ga", 0.512, 0.0038, 0.5815], ["Ga", 0.6701, 0.3352, 0.5801], ["Ga", 0.8372, 0.6698, 0.5787], ["Ga", 0.8359, 0.1685, 0.5789], ["N", 0.1698, 0.6684, 0.5655], ["N", 0.3416, 0.0011, 0.5679], ["N", 0.1697, 0.1653, 0.566], ["N", 0.336, 0.4993, 0.5642], ["N", 0.5047, 0.8358, 0.5665], ["N", 0.5005, 0.3315, 0.5669], ["N", 0.6697, 0.6666, 0.5656], ["N", 0.8349, 0.9994, 0.5671], ["N", 0.6699, 0.1698, 0.566], ["N", 0.8344, 0.5016, 0.5659], ["N", 0.0076, 0.8339, 0.5667], ["N", 0.0016, 0.3347, 0.565], ["Ga", 0.1668, 0.6676, 0.5252], ["Ga", 0.3349, 0.0003, 0.5267], ["Ga", 0.167, 0.1656, 0.5259], ["Ga", 0.3335, 0.4995, 0.5245], ["Ga", 0.5018, 0.8351, 0.5259], ["Ga", 0.4997, 0.3323, 0.5261], ["Ga", 0.6673, 0.6673, 0.5255], ["Ga", 0.8338, 0.9998, 0.5265], ["Ga", 0.6668, 0.1669, 0.5259], ["Ga", 0.8327, 0.4999, 0.5255], ["Ga", 0.0015, 0.8339, 0.5262], ["Ga", 0.9998, 0.333, 0.5251], ["N", 0.0, 0.5, 0.5125], ["N", 0.1667, 0.8333, 0.5125], ["N", 0.0, 0.0, 0.5125], ["N", 0.1667, 0.3333, 0.5125], ["N", 0.3333, 0.6667, 0.5125], ["N", 0.3333, 0.1667, 0.5125], ["N", 0.5, 0.5, 0.5125], ["N", 0.6667, 0.8333, 0.5125], ["N", 0.5, 0.0, 0.5125], ["N", 0.6667, 0.3333, 0.5125], ["N", 0.8333, 0.6667, 0.5125], ["N", 0.8333, 0.1667, 0.5125], ["Ga", 0.0, 0.5, 0.4721], ["Ga", 0.1667, 0.8333, 0.4721], ["Ga", 0.0, 0.0, 0.4721], ["Ga", 0.1667, 0.3333, 0.4721], ["Ga", 0.3333, 0.6667, 0.4721], ["Ga", 0.3333, 0.1667, 0.4721], ["Ga", 0.5, 0.5, 0.4721], ["Ga", 0.6667, 0.8333, 0.4721], ["Ga", 0.5, 0.0, 0.4721], ["Ga", 0.6667, 0.3333, 0.4721], ["Ga", 0.8333, 0.6667, 0.4721], ["Ga", 0.8333, 0.1667, 0.4721], ["N", 0.1667, 0.6667, 0.4589], ["N", 0.3333, 1.0, 0.4589], ["N", 0.1667, 0.1667, 0.4589], ["N", 0.3333, 0.5, 0.4589], ["N", 0.5, 0.8333, 0.4589], ["N", 0.5, 0.3333, 0.4589], ["N", 0.6667, 0.6667, 0.4589], ["N", 0.8333, 1.0, 0.4589], ["N", 0.6667, 0.1667, 0.4589], ["N", 0.8333, 0.5, 0.4589], ["N", 0.0, 0.8333, 0.4589], ["N", 1.0, 0.3333, 0.4589], ["Ga", 0.1667, 0.6667, 0.4185], ["Ga", 0.3333, 1.0, 0.4185], ["Ga", 0.1667, 0.1667, 0.4185], ["Ga", 0.3333, 0.5, 0.4185], ["Ga", 0.5, 0.8333, 0.4185], ["Ga", 0.5, 0.3333, 0.4185], ["Ga", 0.6667, 0.6667, 0.4185], ["Ga", 0.8333, 1.0, 0.4185], ["Ga", 0.6667, 0.1667, 0.4185], ["Ga", 0.8333, 0.5, 0.4185], ["Ga", 0.0, 0.8333, 0.4185], ["Ga", 1.0, 0.3333, 0.4185], ["N", 0.0, 0.5, 0.4052], ["N", 0.1667, 0.8333, 0.4052], ["N", 0.0, 0.0, 0.4052], ["N", 0.1667, 0.3333, 0.4052], ["N", 0.3333, 0.6667, 0.4052], ["N", 0.3333, 0.1667, 0.4052], ["N", 0.5, 0.5, 0.4052], ["N", 0.6667, 0.8333, 0.4052], ["N", 0.5, 0.0, 0.4052], ["N", 0.6667, 0.3333, 0.4052], ["N", 0.8333, 0.6667, 0.4052], ["N", 0.8333, 0.1667, 0.4052], ["Ga", 0.0, 0.5, 0.3648], ["Ga", 0.1667, 0.8333, 0.3648], ["Ga", 0.0, 0.0, 0.3648], ["Ga", 0.1667, 0.3333, 0.3648], ["Ga", 0.3333, 0.6667, 0.3648], ["Ga", 0.3333, 0.1667, 0.3648], ["Ga", 0.5, 0.5, 0.3648], ["Ga", 0.6667, 0.8333, 0.3648], ["Ga", 0.5, 0.0, 0.3648], ["Ga", 0.6667, 0.3333, 0.3648], ["Ga", 0.8333, 0.6667, 0.3648], ["Ga", 0.8333, 0.1667, 0.3648], ["N", 0.1667, 0.6667, 0.3516], ["N", 0.3333, 1.0, 0.3516], ["N", 0.1667, 0.1667, 0.3516], ["N", 0.3333, 0.5, 0.3516], ["N", 0.5, 0.8333, 0.3516], ["N", 0.5, 0.3333, 0.3516], ["N", 0.6667, 0.6667, 0.3516], ["N", 0.8333, 1.0, 0.3516], ["N", 0.6667, 0.1667, 0.3516], ["N", 0.8333, 0.5, 0.3516], ["N", 0.0, 0.8333, 0.3516], ["N", 1.0, 0.3333, 0.3516], ["H", 0.3333, 1.0, 0.3306], ["H", 0.1667, 0.1667, 0.3306], ["H", 0.3333, 0.5, 0.3306], ["H", 0.5, 0.8333, 0.3306], ["H", 0.6667, 0.6667, 0.3306], ["H", 0.6667, 0.1667, 0.3306], ["H", 0.8333, 0.5, 0.3306], ["H", 0.0, 0.8333, 0.3306], ["H", 1.0, 0.3333, 0.3306], ["Ga", 0.9991, 0.4981, 0.0014], ["Ga", 0.1632, 0.8299, 0.0011], ["Ga", 0.9981, 0.9957, 0.002], ["Ga", 0.1634, 0.3332, 0.001], ["Ga", 0.332, 0.6643, 0.9972], ["Ga", 0.33, 0.1639, 0.0001], ["Ga", 0.4966, 0.496, 1.0], ["Ga", 0.664, 0.8384, 0.9994], ["Ga", 0.4949, 0.9952, 0.0003], ["Ga", 0.6637, 0.3268, 0.0002], ["Ga", 0.8312, 0.6647, 0.001], ["Ga", 0.8382, 0.1683, 0.0012], ["N", 0.1679, 0.6658, 0.0136], ["N", 0.331, 0.9992, 0.0134], ["N", 0.165, 0.1655, 0.0129], ["N", 0.3332, 0.4992, 0.0132], ["N", 0.496, 0.8301, 0.0129], ["N", 0.498, 0.3301, 0.0127], ["N", 0.6636, 0.6676, 0.0122], ["N", 0.8315, 0.9985, 0.0139], ["N", 0.6653, 0.1615, 0.0125], ["N", 0.8281, 0.4965, 0.0135], ["N", 0.997, 0.8288, 0.0148], ["N", 0.9992, 0.3333, 0.0151], ["Ga", 0.1677, 0.6666, 0.0535], ["Ga", 0.3331, 0.9999, 0.0537], ["Ga", 0.1668, 0.1669, 0.0537], ["Ga", 0.3335, 0.5009, 0.0533], ["Ga", 0.4989, 0.8321, 0.0533], ["Ga", 0.4999, 0.3332, 0.0535], ["Ga", 0.6663, 0.6671, 0.0533], ["Ga", 0.8327, 0.9995, 0.0539], ["Ga", 0.6666, 0.1659, 0.0535], ["Ga", 0.833, 0.4997, 0.0538], ["Ga", 0.9999, 0.8324, 0.0545], ["Ga", 0.0001, 0.3335, 0.0545], ["N", 0.0, 0.5, 0.0668], ["N", 0.1667, 0.8333, 0.0668], ["N", 0.0, 0.0, 0.0668], ["N", 0.1667, 0.3333, 0.0668], ["N", 0.3333, 0.6667, 0.0668], ["N", 0.3333, 0.1667, 0.0668], ["N", 0.5, 0.5, 0.0668], ["N", 0.6667, 0.8333, 0.0668], ["N", 0.5, 0.0, 0.0668], ["N", 0.6667, 0.3333, 0.0668], ["N", 0.8333, 0.6667, 0.0668], ["N", 0.8333, 0.1667, 0.0668], ["Ga", 0.0, 0.5, 0.1073], ["Ga", 0.1667, 0.8333, 0.1073], ["Ga", 0.0, 0.0, 0.1073], ["Ga", 0.1667, 0.3333, 0.1073], ["Ga", 0.3333, 0.6667, 0.1073], ["Ga", 0.3333, 0.1667, 0.1073], ["Ga", 0.5, 0.5, 0.1073], ["Ga", 0.6667, 0.8333, 0.1073], ["Ga", 0.5, 0.0, 0.1073], ["Ga", 0.6667, 0.3333, 0.1073], ["Ga", 0.8333, 0.6667, 0.1073], ["Ga", 0.8333, 0.1667, 0.1073], ["N", 0.1667, 0.6667, 0.1205], ["N", 0.3333, 1.0, 0.1205], ["N", 0.1667, 0.1667, 0.1205], ["N", 0.3333, 0.5, 0.1205], ["N", 0.5, 0.8333, 0.1205], ["N", 0.5, 0.3333, 0.1205], ["N", 0.6667, 0.6667, 0.1205], ["N", 0.8333, 1.0, 0.1205], ["N", 0.6667, 0.1667, 0.1205], ["N", 0.8333, 0.5, 0.1205], ["N", 0.0, 0.8333, 0.1205], ["N", 1.0, 0.3333, 0.1205], ["Ga", 0.1667, 0.6667, 0.1609], ["Ga", 0.3333, 1.0, 0.1609], ["Ga", 0.1667, 0.1667, 0.1609], ["Ga", 0.3333, 0.5, 0.1609], ["Ga", 0.5, 0.8333, 0.1609], ["Ga", 0.5, 0.3333, 0.1609], ["Ga", 0.6667, 0.6667, 0.1609], ["Ga", 0.8333, 1.0, 0.1609], ["Ga", 0.6667, 0.1667, 0.1609], ["Ga", 0.8333, 0.5, 0.1609], ["Ga", 0.0, 0.8333, 0.1609], ["Ga", 1.0, 0.3333, 0.1609], ["N", 0.0, 0.5, 0.1741], ["N", 0.1667, 0.8333, 0.1741], ["N", 0.0, 0.0, 0.1741], ["N", 0.1667, 0.3333, 0.1741], ["N", 0.3333, 0.6667, 0.1741], ["N", 0.3333, 0.1667, 0.1741], ["N", 0.5, 0.5, 0.1741], ["N", 0.6667, 0.8333, 0.1741], ["N", 0.5, 0.0, 0.1741], ["N", 0.6667, 0.3333, 0.1741], ["N", 0.8333, 0.6667, 0.1741], ["N", 0.8333, 0.1667, 0.1741], ["Ga", 0.0, 0.5, 0.2145], ["Ga", 0.1667, 0.8333, 0.2145], ["Ga", 0.0, 0.0, 0.2145], ["Ga", 0.1667, 0.3333, 0.2145], ["Ga", 0.3333, 0.6667, 0.2145], ["Ga", 0.3333, 0.1667, 0.2145], ["Ga", 0.5, 0.5, 0.2145], ["Ga", 0.6667, 0.8333, 0.2145], ["Ga", 0.5, 0.0, 0.2145], ["Ga", 0.6667, 0.3333, 0.2145], ["Ga", 0.8333, 0.6667, 0.2145], ["Ga", 0.8333, 0.1667, 0.2145], ["N", 0.1667, 0.6667, 0.2277], ["N", 0.3333, 1.0, 0.2277], ["N", 0.1667, 0.1667, 0.2277], ["N", 0.3333, 0.5, 0.2277], ["N", 0.5, 0.8333, 0.2277], ["N", 0.5, 0.3333, 0.2277], ["N", 0.6667, 0.6667, 0.2277], ["N", 0.8333, 1.0, 0.2277], ["N", 0.6667, 0.1667, 0.2277], ["N", 0.8333, 0.5, 0.2277], ["N", 0.0, 0.8333, 0.2277], ["N", 1.0, 0.3333, 0.2277], ["H", 0.3333, 1.0, 0.2488], ["H", 0.1667, 0.1667, 0.2488], ["H", 0.3333, 0.5, 0.2488], ["H", 0.5, 0.8333, 0.2488], ["H", 0.6667, 0.6667, 0.2488], ["H", 0.6667, 0.1667, 0.2488], ["H", 0.8333, 0.5, 0.2488], ["H", 0.0, 0.8333, 0.2488], ["H", 1.0, 0.3333, 0.2488], ["Ga", 0.1119, 0.1962, 0.7964], ["O", 0.8481, 0.0884, 0.8708], ["Ga", 0.1529, 0.6592, 0.9499], ["Ga", 0.608, 0.7174, 0.8553], ["O", 0.1121, 0.6603, 0.9118], ["O", 0.0107, 0.3469, 0.9192], ["N", 0.3064, 0.1779, 0.8659], ["O", 0.5209, 0.394, 0.6682], ["Be", 0.8388, 0.5418, 0.6956], ["O", 0.6501, 0.9219, 0.7205], ["O", 0.3359, 0.6266, 0.7857], ["O", 0.0957, 0.77, 0.7535], ["N", 0.8206, 0.8285, 0.6725], ["Ga", 0.0829, 0.5668, 0.6761], ["Ga", 0.0062, 0.6252, 0.7814], ["O", 0.2586, 0.6817, 0.6608], ["Be", 0.4067, 0.82, 0.8527], ["Ga", 0.3142, 0.9809, 0.9469], ["O", 0.803, 0.42, 0.9145], ["Be", 0.3793, 0.2545, 0.8368], ["N", 0.6602, 0.8064, 0.6202], ["O", 0.648, 0.4682, 0.7632], ["Ga", 0.8463, 0.8465, 0.6342], ["Ga", 0.5167, 0.9989, 0.8004], ["Ga", 0.9865, 0.2003, 0.8993], ["Ga", 0.9808, 0.4776, 0.9001], ["Ga", 0.2574, 0.983, 0.6423], ["O", 0.5865, 0.9099, 0.6648], ["Ga", 0.8292, 0.2808, 0.6916], ["O", 0.6362, 0.1648, 0.7468], ["N", 0.1329, 0.6949, 0.8108], ["Ga", 0.6157, 0.2345, 0.8378], ["N", 0.1453, 0.8276, 0.9614], ["N", 0.5536, 0.1108, 0.8669], ["Ga", 0.7383, 0.3746, 0.7494], ["Ga", 0.5312, 0.7237, 0.7891], ["Ga", 0.654, 0.0287, 0.8817], ["Be", 0.6115, 0.9119, 0.6326], ["N", 0.7418, 0.385, 0.7088], ["O", 0.9799, 0.1385, 0.821], ["Be", 0.9821, 0.1758, 0.8495], ["N", 0.1446, 0.0801, 0.7707], ["Be", 0.4939, 0.8548, 0.7138], ["O", 0.3052, 0.947, 0.9086], ["O", 0.5418, 0.5065, 0.7129], ["O", 0.8785, 0.1118, 0.695], ["O", 0.2938, 0.2443, 0.8116], ["N", 0.1716, 0.3466, 0.6168], ["N", 0.6067, 0.6465, 0.818], ["Ga", 0.8397, 0.5144, 0.6312], ["O", 0.913, 0.5652, 0.6666], ["Be", 0.1563, 0.0402, 0.854], ["O", 0.3961, 0.6987, 0.7062], ["O", 0.416, 0.8272, 0.8209], ["N", 0.1664, 0.9468, 0.6813], ["Ga", 0.9676, 0.8428, 0.693], ["O", 0.3381, 0.156, 0.9609], ["O", 0.5449, 0.8372, 0.8675], ["O", 0.1926, 0.2323, 0.6674], ["O", 0.3273, 0.6384, 0.6143], ["Ga", 0.0214, 0.8868, 0.7603], ["Ga", 0.4312, 0.0616, 0.7422], ["Ga", 0.8509, 0.0074, 0.9481], ["O", 0.544, 0.3541, 0.8338], ["Ga", 0.2288, 0.1324, 0.6949], ["Be", 0.2868, 0.7395, 0.7154], ["Ga", 0.0124, 0.3519, 0.6299], ["N", 0.3274, 0.1635, 0.6219], ["N", 0.3203, 0.6581, 0.9574], ["Be", 0.582, 0.9491, 0.9445], ["Be", 0.8835, 0.9562, 0.8826], ["N", 0.9915, 0.4879, 0.9624], ["O", 0.9769, 0.9558, 0.9645], ["O", 0.6691, 0.1639, 0.8111], ["Be", 0.5115, 0.5218, 0.6821], ["O", 0.9285, 0.0268, 0.9139], ["Be", 0.2273, 0.7923, 0.8959], ["Ga", 0.6639, 0.6779, 0.9531], ["N", 0.6737, 0.3412, 0.6203], ["O", 0.4748, 0.6118, 0.6624], ["O", 0.9097, 0.7416, 0.7877], ["Ga", 0.7154, 0.6294, 0.7861], ["Be", 0.9194, 0.8066, 0.8623], ["Be", 0.3936, 0.6816, 0.6749], ["N", 0.3907, 0.0264, 0.7801], ["Ga", 0.5538, 0.3441, 0.704], ["Ga", 0.3181, 0.4942, 0.9465], ["O", 0.0163, 0.9634, 0.8687], ["O", 0.8373, 0.6714, 0.6176], ["O", 0.9393, 0.9123, 0.7289], ["Be", 0.2876, 0.4775, 0.7735], ["Be", 0.5309, 0.4914, 0.8345], ["Ga", 0.2699, 0.0682, 0.7964], ["O", 0.1558, 0.3496, 0.9632], ["Be", 0.0442, 0.6902, 0.7263], ["N", 0.6677, 0.8536, 0.958], ["O", 0.8834, 0.1305, 0.7585], ["Be", 0.5583, 0.0384, 0.6625], ["Ga", 0.9609, 0.0891, 0.7287], ["Ga", 0.5009, 0.3231, 0.6335], ["Ga", 0.0833, 0.2888, 0.691], ["Be", 0.9909, 0.8243, 0.9576], ["Ga", 0.6663, 0.2321, 0.9266], ["Be", 0.2864, 0.7149, 0.8036], ["N", 0.3916, 0.1938, 0.7216], ["Ga", 0.0866, 0.6322, 0.8477], ["O", 0.694, 0.1838, 0.6637], ["N", 0.0098, 0.3757, 0.6683], ["O", 0.9917, 0.4653, 0.8636], ["Ga", 0.9805, 0.338, 0.7581], ["Ga", 0.6941, 0.0347, 0.7517], ["Be", 0.5418, 0.5249, 0.7461], ["O", 0.6725, 0.3307, 0.9614], ["Ga", 0.1567, 0.1753, 0.6309], ["O", 0.1111, 0.2738, 0.8705], ["Ga", 0.2828, 0.2481, 0.746], ["O", 0.1685, 0.9649, 0.8271], ["Ga", 0.7381, 0.9262, 0.6863], ["O", 0.6158, 0.6775, 0.7615], ["O", 0.3252, 0.3766, 0.9169], ["O", 0.577, 0.024, 0.6191], ["Be", 0.5477, 0.6503, 0.6332], ["N", 0.1461, 0.2123, 0.719], ["O", 0.5048, 0.24, 0.9159], ["N", 0.8328, 0.6704, 0.9591], ["O", 0.7757, 0.7898, 0.874], ["O", 0.4529, 0.5061, 0.8608], ["N", 0.016, 0.9951, 0.6198], ["O", 0.4766, 0.9811, 0.9615], ["O", 0.4727, 0.4988, 0.6166], ["O", 0.1348, 0.3557, 0.7772], ["O", 0.598, 0.913, 0.7801], ["Ga", 0.4094, 0.1138, 0.8863], ["N", 0.4955, 0.4996, 0.9591], ["Be", 0.0078, 0.3389, 0.9527], ["O", 0.982, 0.3422, 0.72], ["N", 0.3814, 0.9097, 0.7181], ["O", 0.9982, 0.508, 0.6161], ["Be", 0.26, 0.7147, 0.63], ["Ga", 0.4367, 0.323, 0.9393], ["O", 0.4095, 0.0147, 0.6648], ["Be", 0.7033, 0.1967, 0.6304], ["O", 0.9763, 0.7231, 0.8482], ["O", 0.8433, 0.209, 0.6167], ["Be", 0.3196, 0.9483, 0.6909], ["Ga", 0.8347, 0.5007, 0.9501], ["O", 0.915, 0.6762, 0.7122], ["O", 0.26, 0.7617, 0.8667], ["Ga", 0.3034, 0.3426, 0.8786], ["Be", 0.3197, 0.492, 0.6204], ["O", 0.2225, 0.829, 0.619], ["N", 0.9029, 0.4436, 0.7697], ["O", 0.1308, 0.6405, 0.7112], ["N", 0.6682, 0.0644, 0.9205], ["O", 0.8849, 0.1779, 0.9639], ["Be", 0.0775, 0.806, 0.8234], ["O", 0.381, 0.4296, 0.759]]}, "structure_after_r2scan": {"lattice_angstrom": [[9.567, 5.524, 0.0], [-9.567, 5.524, 0.0], [0.0, 0.0, 48.43]], "sites_fractional": [["Ga", 0.001, 0.5033, 0.5772], ["Ga", 0.1731, 0.8345, 0.5807], ["Ga", 0.0029, 0.0003, 0.5811], ["Ga", 0.1661, 0.3342, 0.5773], ["Ga", 0.3353, 0.6674, 0.5762], ["Ga", 0.3323, 0.1646, 0.5811], ["Ga", 0.5006, 0.5025, 0.5774], ["Ga", 0.6672, 0.8312, 0.5809], ["Ga", 0.5106, 0.0045, 0.5812], ["Ga", 0.6686, 0.336, 0.5801], ["Ga", 0.8358, 0.6706, 0.5787], ["Ga", 0.8345, 0.1697, 0.579], ["N", 0.1683, 0.6693, 0.5654], ["N", 0.3402, 0.0019, 0.5677], ["N", 0.1685, 0.1666, 0.566], ["N", 0.3343, 0.5004, 0.5642], ["N", 0.5033, 0.8364, 0.5663], ["N", 0.4991, 0.3329, 0.5669], ["N", 0.6686, 0.6675, 0.5655], ["N", 0.834, 0.0008, 0.5671], ["N", 0.669, 0.1709, 0.5658], ["N", 0.8333, 0.5025, 0.5658], ["N", 0.0064, 0.8347, 0.5667], ["N", 0.0002, 0.3358, 0.565], ["Ga", 0.1666, 0.6677, 0.5253], ["Ga", 0.3348, 0.0004, 0.5268], ["Ga", 0.1669, 0.1659, 0.526], ["Ga", 0.3333, 0.4996, 0.5247], ["Ga", 0.5017, 0.8351, 0.526], ["Ga", 0.4996, 0.3325, 0.5262], ["Ga", 0.6671, 0.6673, 0.5256], ["Ga", 0.8336, 0.0, 0.5266], ["Ga", 0.6667, 0.1671, 0.5259], ["Ga", 0.8326, 0.5001, 0.5256], ["Ga", 0.0014, 0.8339, 0.5263], ["Ga", 0.9997, 0.3332, 0.5252], ["N", 0.0, 0.5, 0.5125], ["N", 0.1667, 0.8333, 0.5125], ["N", 0.0, 0.0, 0.5125], ["N", 0.1667, 0.3333, 0.5125], ["N", 0.3333, 0.6667, 0.5125], ["N", 0.3333, 0.1667, 0.5125], ["N", 0.5, 0.5, 0.5125], ["N", 0.6667, 0.8333, 0.5125], ["N", 0.5, 0.0, 0.5125], ["N", 0.6667, 0.3333, 0.5125], ["N", 0.8333, 0.6667, 0.5125], ["N", 0.8333, 0.1667, 0.5125], ["Ga", 0.0, 0.5, 0.4721], ["Ga", 0.1667, 0.8333, 0.4721], ["Ga", 0.0, 0.0, 0.4721], ["Ga", 0.1667, 0.3333, 0.4721], ["Ga", 0.3333, 0.6667, 0.4721], ["Ga", 0.3333, 0.1667, 0.4721], ["Ga", 0.5, 0.5, 0.4721], ["Ga", 0.6667, 0.8333, 0.4721], ["Ga", 0.5, 0.0, 0.4721], ["Ga", 0.6667, 0.3333, 0.4721], ["Ga", 0.8333, 0.6667, 0.4721], ["Ga", 0.8333, 0.1667, 0.4721], ["N", 0.1667, 0.6667, 0.4589], ["N", 0.3333, 1.0, 0.4589], ["N", 0.1667, 0.1667, 0.4589], ["N", 0.3333, 0.5, 0.4589], ["N", 0.5, 0.8333, 0.4589], ["N", 0.5, 0.3333, 0.4589], ["N", 0.6667, 0.6667, 0.4589], ["N", 0.8333, 1.0, 0.4589], ["N", 0.6667, 0.1667, 0.4589], ["N", 0.8333, 0.5, 0.4589], ["N", 0.0, 0.8333, 0.4589], ["N", 1.0, 0.3333, 0.4589], ["Ga", 0.1667, 0.6667, 0.4185], ["Ga", 0.3333, 1.0, 0.4185], ["Ga", 0.1667, 0.1667, 0.4185], ["Ga", 0.3333, 0.5, 0.4185], ["Ga", 0.5, 0.8333, 0.4185], ["Ga", 0.5, 0.3333, 0.4185], ["Ga", 0.6667, 0.6667, 0.4185], ["Ga", 0.8333, 1.0, 0.4185], ["Ga", 0.6667, 0.1667, 0.4185], ["Ga", 0.8333, 0.5, 0.4185], ["Ga", 0.0, 0.8333, 0.4185], ["Ga", 1.0, 0.3333, 0.4185], ["N", 0.0, 0.5, 0.4052], ["N", 0.1667, 0.8333, 0.4052], ["N", 0.0, 0.0, 0.4052], ["N", 0.1667, 0.3333, 0.4052], ["N", 0.3333, 0.6667, 0.4052], ["N", 0.3333, 0.1667, 0.4052], ["N", 0.5, 0.5, 0.4052], ["N", 0.6667, 0.8333, 0.4052], ["N", 0.5, 0.0, 0.4052], ["N", 0.6667, 0.3333, 0.4052], ["N", 0.8333, 0.6667, 0.4052], ["N", 0.8333, 0.1667, 0.4052], ["Ga", 0.0, 0.5, 0.3648], ["Ga", 0.1667, 0.8333, 0.3648], ["Ga", 0.0, 0.0, 0.3648], ["Ga", 0.1667, 0.3333, 0.3648], ["Ga", 0.3333, 0.6667, 0.3648], ["Ga", 0.3333, 0.1667, 0.3648], ["Ga", 0.5, 0.5, 0.3648], ["Ga", 0.6667, 0.8333, 0.3648], ["Ga", 0.5, 0.0, 0.3648], ["Ga", 0.6667, 0.3333, 0.3648], ["Ga", 0.8333, 0.6667, 0.3648], ["Ga", 0.8333, 0.1667, 0.3648], ["N", 0.1667, 0.6667, 0.3516], ["N", 0.3333, 1.0, 0.3516], ["N", 0.1667, 0.1667, 0.3516], ["N", 0.3333, 0.5, 0.3516], ["N", 0.5, 0.8333, 0.3516], ["N", 0.5, 0.3333, 0.3516], ["N", 0.6667, 0.6667, 0.3516], ["N", 0.8333, 1.0, 0.3516], ["N", 0.6667, 0.1667, 0.3516], ["N", 0.8333, 0.5, 0.3516], ["N", 0.0, 0.8333, 0.3516], ["N", 1.0, 0.3333, 0.3516], ["H", 0.3333, 1.0, 0.3306], ["H", 0.1667, 0.1667, 0.3306], ["H", 0.3333, 0.5, 0.3306], ["H", 0.5, 0.8333, 0.3306], ["H", 0.6667, 0.6667, 0.3306], ["H", 0.6667, 0.1667, 0.3306], ["H", 0.8333, 0.5, 0.3306], ["H", 0.0, 0.8333, 0.3306], ["H", 1.0, 0.3333, 0.3306], ["Ga", 0.9991, 0.4987, 0.0011], ["Ga", 0.1635, 0.831, 0.0007], ["Ga", 0.9977, 0.9964, 0.0015], ["Ga", 0.1633, 0.3337, 0.0008], ["Ga", 0.3318, 0.6648, 0.9968], ["Ga", 0.3299, 0.1641, 0.9998], ["Ga", 0.4963, 0.496, 0.9998], ["Ga", 0.6638, 0.8396, 0.9991], ["Ga", 0.4945, 0.9955, 0.0], ["Ga", 0.6636, 0.3271, 0.0], ["Ga", 0.8313, 0.665, 0.0007], ["Ga", 0.8384, 0.1692, 0.0009], ["N", 0.1679, 0.6667, 0.0134], ["N", 0.3311, 0.9997, 0.0133], ["N", 0.1649, 0.1658, 0.0128], ["N", 0.3331, 0.4999, 0.0131], ["N", 0.4958, 0.8307, 0.0129], ["N", 0.4979, 0.3303, 0.0127], ["N", 0.6637, 0.6683, 0.0121], ["N", 0.8318, 0.9993, 0.0138], ["N", 0.6653, 0.1618, 0.0125], ["N", 0.8282, 0.497, 0.0135], ["N", 0.9971, 0.8296, 0.0145], ["N", 0.9994, 0.334, 0.015], ["Ga", 0.1677, 0.6668, 0.0534], ["Ga", 0.3331, 0.9999, 0.0536], ["Ga", 0.1667, 0.167, 0.0535], ["Ga", 0.3333, 0.5009, 0.0532], ["Ga", 0.4989, 0.8322, 0.0532], ["Ga", 0.4998, 0.3331, 0.0534], ["Ga", 0.6663, 0.6673, 0.0531], ["Ga", 0.8327, 0.9997, 0.0538], ["Ga", 0.6666, 0.1659, 0.0533], ["Ga", 0.833, 0.4998, 0.0537], ["Ga", 0.9998, 0.8326, 0.0542], ["Ga", 0.0002, 0.3336, 0.0544], ["N", 0.0, 0.5, 0.0668], ["N", 0.1667, 0.8333, 0.0668], ["N", 0.0, 0.0, 0.0668], ["N", 0.1667, 0.3333, 0.0668], ["N", 0.3333, 0.6667, 0.0668], ["N", 0.3333, 0.1667, 0.0668], ["N", 0.5, 0.5, 0.0668], ["N", 0.6667, 0.8333, 0.0668], ["N", 0.5, 0.0, 0.0668], ["N", 0.6667, 0.3333, 0.0668], ["N", 0.8333, 0.6667, 0.0668], ["N", 0.8333, 0.1667, 0.0668], ["Ga", 0.0, 0.5, 0.1073], ["Ga", 0.1667, 0.8333, 0.1073], ["Ga", 0.0, 0.0, 0.1073], ["Ga", 0.1667, 0.3333, 0.1073], ["Ga", 0.3333, 0.6667, 0.1073], ["Ga", 0.3333, 0.1667, 0.1073], ["Ga", 0.5, 0.5, 0.1073], ["Ga", 0.6667, 0.8333, 0.1073], ["Ga", 0.5, 0.0, 0.1073], ["Ga", 0.6667, 0.3333, 0.1073], ["Ga", 0.8333, 0.6667, 0.1073], ["Ga", 0.8333, 0.1667, 0.1073], ["N", 0.1667, 0.6667, 0.1205], ["N", 0.3333, 1.0, 0.1205], ["N", 0.1667, 0.1667, 0.1205], ["N", 0.3333, 0.5, 0.1205], ["N", 0.5, 0.8333, 0.1205], ["N", 0.5, 0.3333, 0.1205], ["N", 0.6667, 0.6667, 0.1205], ["N", 0.8333, 1.0, 0.1205], ["N", 0.6667, 0.1667, 0.1205], ["N", 0.8333, 0.5, 0.1205], ["N", 0.0, 0.8333, 0.1205], ["N", 1.0, 0.3333, 0.1205], ["Ga", 0.1667, 0.6667, 0.1609], ["Ga", 0.3333, 1.0, 0.1609], ["Ga", 0.1667, 0.1667, 0.1609], ["Ga", 0.3333, 0.5, 0.1609], ["Ga", 0.5, 0.8333, 0.1609], ["Ga", 0.5, 0.3333, 0.1609], ["Ga", 0.6667, 0.6667, 0.1609], ["Ga", 0.8333, 1.0, 0.1609], ["Ga", 0.6667, 0.1667, 0.1609], ["Ga", 0.8333, 0.5, 0.1609], ["Ga", 0.0, 0.8333, 0.1609], ["Ga", 1.0, 0.3333, 0.1609], ["N", 0.0, 0.5, 0.1741], ["N", 0.1667, 0.8333, 0.1741], ["N", 0.0, 0.0, 0.1741], ["N", 0.1667, 0.3333, 0.1741], ["N", 0.3333, 0.6667, 0.1741], ["N", 0.3333, 0.1667, 0.1741], ["N", 0.5, 0.5, 0.1741], ["N", 0.6667, 0.8333, 0.1741], ["N", 0.5, 0.0, 0.1741], ["N", 0.6667, 0.3333, 0.1741], ["N", 0.8333, 0.6667, 0.1741], ["N", 0.8333, 0.1667, 0.1741], ["Ga", 0.0, 0.5, 0.2145], ["Ga", 0.1667, 0.8333, 0.2145], ["Ga", 0.0, 0.0, 0.2145], ["Ga", 0.1667, 0.3333, 0.2145], ["Ga", 0.3333, 0.6667, 0.2145], ["Ga", 0.3333, 0.1667, 0.2145], ["Ga", 0.5, 0.5, 0.2145], ["Ga", 0.6667, 0.8333, 0.2145], ["Ga", 0.5, 0.0, 0.2145], ["Ga", 0.6667, 0.3333, 0.2145], ["Ga", 0.8333, 0.6667, 0.2145], ["Ga", 0.8333, 0.1667, 0.2145], ["N", 0.1667, 0.6667, 0.2277], ["N", 0.3333, 1.0, 0.2277], ["N", 0.1667, 0.1667, 0.2277], ["N", 0.3333, 0.5, 0.2277], ["N", 0.5, 0.8333, 0.2277], ["N", 0.5, 0.3333, 0.2277], ["N", 0.6667, 0.6667, 0.2277], ["N", 0.8333, 1.0, 0.2277], ["N", 0.6667, 0.1667, 0.2277], ["N", 0.8333, 0.5, 0.2277], ["N", 0.0, 0.8333, 0.2277], ["N", 1.0, 0.3333, 0.2277], ["H", 0.3333, 1.0, 0.2488], ["H", 0.1667, 0.1667, 0.2488], ["H", 0.3333, 0.5, 0.2488], ["H", 0.5, 0.8333, 0.2488], ["H", 0.6667, 0.6667, 0.2488], ["H", 0.6667, 0.1667, 0.2488], ["H", 0.8333, 0.5, 0.2488], ["H", 0.0, 0.8333, 0.2488], ["H", 1.0, 0.3333, 0.2488], ["Ga", 0.107, 0.2015, 0.7962], ["O", 0.848, 0.0928, 0.8709], ["Ga", 0.1527, 0.6607, 0.9494], ["Ga", 0.608, 0.7225, 0.854], ["O", 0.111, 0.6606, 0.9115], ["O", 0.0123, 0.3489, 0.9192], ["N", 0.3079, 0.1823, 0.8657], ["O", 0.5146, 0.3941, 0.6677], ["Be", 0.8314, 0.5457, 0.6952], ["O", 0.6448, 0.9256, 0.72], ["O", 0.3296, 0.6315, 0.7848], ["O", 0.0924, 0.775, 0.7535], ["N", 0.8133, 0.8256, 0.6724], ["Ga", 0.0768, 0.5683, 0.6767], ["Ga", 0.999, 0.631, 0.7815], ["O", 0.2515, 0.6813, 0.6608], ["Be", 0.404, 0.8201, 0.8522], ["Ga", 0.3136, 0.9823, 0.9463], ["O", 0.8023, 0.4193, 0.9145], ["Be", 0.3783, 0.2595, 0.8364], ["N", 0.658, 0.8095, 0.6199], ["O", 0.6378, 0.4694, 0.762], ["Ga", 0.8432, 0.8479, 0.6344], ["Ga", 0.5115, 0.0026, 0.7998], ["Ga", 0.9883, 0.202, 0.8992], ["Ga", 0.9799, 0.4776, 0.8998], ["Ga", 0.2495, 0.9825, 0.6426], ["O", 0.5824, 0.9122, 0.6644], ["Ga", 0.8218, 0.2861, 0.6917], ["O", 0.6319, 0.1697, 0.7459], ["N", 0.129, 0.6984, 0.8107], ["Ga", 0.6149, 0.2407, 0.8376], ["N", 0.1448, 0.8289, 0.961], ["N", 0.5605, 0.1228, 0.8676], ["Ga", 0.7322, 0.3795, 0.7487], ["Ga", 0.525, 0.728, 0.7882], ["Ga", 0.6535, 0.0316, 0.8814], ["Be", 0.6075, 0.9145, 0.6325], ["N", 0.734, 0.389, 0.708], ["O", 0.9743, 0.1431, 0.8207], ["Be", 0.9811, 0.1799, 0.8494], ["N", 0.1402, 0.0849, 0.7707], ["Be", 0.4885, 0.8573, 0.7138], ["O", 0.3046, 0.9479, 0.9081], ["O", 0.5307, 0.5075, 0.7121], ["O", 0.8772, 0.1098, 0.6945], ["O", 0.2891, 0.2501, 0.8119], ["N", 0.1689, 0.3491, 0.6167], ["N", 0.6006, 0.6487, 0.8169], ["Ga", 0.8364, 0.5156, 0.6313], ["O", 0.9084, 0.5691, 0.6665], ["Be", 0.1576, 0.046, 0.854], ["O", 0.3906, 0.7014, 0.7061], ["O", 0.4118, 0.8312, 0.8205], ["N", 0.1601, 0.9478, 0.6811], ["Ga", 0.9616, 0.8441, 0.6935], ["O", 0.3363, 0.1563, 0.9608], ["O", 0.5437, 0.8412, 0.8667], ["O", 0.1853, 0.2325, 0.6674], ["O", 0.3224, 0.6406, 0.6142], ["Ga", 0.0172, 0.8906, 0.7607], ["Ga", 0.427, 0.065, 0.7418], ["Ga", 0.8481, 0.0095, 0.9472], ["O", 0.5417, 0.3586, 0.8328], ["Ga", 0.2209, 0.1335, 0.6951], ["Be", 0.2814, 0.7419, 0.7157], ["Ga", 0.0094, 0.3542, 0.6303], ["N", 0.3239, 0.1638, 0.6216], ["N", 0.3203, 0.6595, 0.9571], ["Be", 0.5792, 0.9467, 0.9444], ["Be", 0.882, 0.9598, 0.8819], ["N", 0.9919, 0.4887, 0.9622], ["O", 0.9744, 0.9559, 0.9642], ["O", 0.6631, 0.1684, 0.8104], ["Be", 0.5026, 0.521, 0.6813], ["O", 0.9291, 0.0276, 0.9136], ["Be", 0.2256, 0.7927, 0.8953], ["Ga", 0.6638, 0.6786, 0.9532], ["N", 0.672, 0.341, 0.6201], ["O", 0.4666, 0.6121, 0.6618], ["O", 0.8992, 0.7416, 0.7864], ["Ga", 0.7056, 0.6303, 0.7845], ["Be", 0.9201, 0.8123, 0.8619], ["Be", 0.3844, 0.6795, 0.675], ["N", 0.3831, 0.0264, 0.7796], ["Ga", 0.5454, 0.3464, 0.7042], ["Ga", 0.3183, 0.4954, 0.9462], ["O", 0.0155, 0.9699, 0.868], ["O", 0.834, 0.6722, 0.6174], ["O", 0.9361, 0.9148, 0.729], ["Be", 0.2799, 0.4818, 0.7728], ["Be", 0.527, 0.495, 0.8336], ["Ga", 0.2682, 0.0757, 0.7961], ["O", 0.1563, 0.3514, 0.9631], ["Be", 0.0378, 0.691, 0.7269], ["N", 0.6665, 0.8539, 0.9579], ["O", 0.8771, 0.133, 0.7585], ["Be", 0.5531, 0.0395, 0.6633], ["Ga", 0.9551, 0.0902, 0.7291], ["Ga", 0.4988, 0.3165, 0.6341], ["Ga", 0.0712, 0.2855, 0.6911], ["Be", 0.9902, 0.8258, 0.9573], ["Ga", 0.665, 0.231, 0.9264], ["Be", 0.2825, 0.7203, 0.8029], ["N", 0.3837, 0.1948, 0.7213], ["Ga", 0.0827, 0.6295, 0.8472], ["O", 0.6894, 0.184, 0.6634], ["N", 0.0029, 0.3775, 0.6684], ["O", 0.9841, 0.4629, 0.8633], ["Ga", 0.9717, 0.3404, 0.7581], ["Ga", 0.6886, 0.0392, 0.7512], ["Be", 0.53, 0.5273, 0.745], ["O", 0.6727, 0.3312, 0.9614], ["Ga", 0.155, 0.1782, 0.631], ["O", 0.1117, 0.277, 0.8703], ["Ga", 0.2761, 0.2501, 0.7459], ["O", 0.172, 0.972, 0.8273], ["Ga", 0.7328, 0.9264, 0.6861], ["O", 0.6062, 0.68, 0.7602], ["O", 0.3266, 0.3795, 0.9166], ["O", 0.5745, 0.0258, 0.6184], ["Be", 0.5451, 0.6531, 0.6331], ["N", 0.1392, 0.2142, 0.719], ["O", 0.5037, 0.2406, 0.9163], ["N", 0.8329, 0.6706, 0.959], ["O", 0.7753, 0.7945, 0.8731], ["O", 0.4502, 0.5091, 0.8601], ["N", 0.0141, 0.9964, 0.6199], ["O", 0.4739, 0.9794, 0.9615], ["O", 0.4699, 0.5058, 0.616], ["O", 0.1276, 0.3604, 0.7771], ["O", 0.5921, 0.9167, 0.7793], ["Ga", 0.4103, 0.1179, 0.8861], ["N", 0.4952, 0.5002, 0.9591], ["Be", 0.0084, 0.3406, 0.9525], ["O", 0.9686, 0.3398, 0.7199], ["N", 0.3767, 0.9124, 0.7177], ["O", 0.9946, 0.5093, 0.616], ["Be", 0.2539, 0.7149, 0.6301], ["Ga", 0.4353, 0.3239, 0.9393], ["O", 0.4051, 0.0186, 0.6649], ["Be", 0.7, 0.196, 0.6303], ["O", 0.9811, 0.7297, 0.849], ["O", 0.8414, 0.2105, 0.6167], ["Be", 0.3146, 0.953, 0.6911], ["Ga", 0.8342, 0.5002, 0.9499], ["O", 0.9095, 0.6772, 0.7124], ["O", 0.2578, 0.7599, 0.8664], ["Ga", 0.3042, 0.3468, 0.8782], ["Be", 0.318, 0.4958, 0.6207], ["O", 0.2184, 0.8297, 0.6189], ["N", 0.8973, 0.4503, 0.7688], ["O", 0.1253, 0.6422, 0.7116], ["N", 0.6658, 0.062, 0.9205], ["O", 0.8857, 0.1799, 0.9637], ["Be", 0.0878, 0.8138, 0.8251], ["O", 0.3722, 0.4331, 0.7582]]}, "definitions": "The barrier for holes is the channel's valence edge less the insulator's, and that for electrons is the insulator's conduction edge less the channel's. By our own rule, the glass's valence edge passes over one filled level for every 20 anions, which in oxides usually puts it 0.2 to 0.7 eV under the highest, and with nitrogen can put it further. Its conduction edge passes over up to as many empty levels that are spread over fewer than ten atoms.", "run_times": ["r²SCAN and HSE06 on the channel's crystal (4 atoms): 11 s on 16 vCPUs (Intel Xeon).", "melt, quench and vibrations of the glass with PET-MAD, 6 runs (139 atoms): 2,991 to 3,067 s each on 4 vCPUs (AMD EPYC).", "r²SCAN relaxation of the glass in the DFT code, 6 runs (139 atoms): 211 to 377 s each on 16 vCPUs (AMD EPYC, Intel Xeon).", "levels of the glass in the DFT code, once with HSE06 and twice with dielectric-dependent PBE0, 6 runs (139 atoms): 405 to 695 s each on 16 vCPUs (AMD EPYC, Intel Xeon).", "melt and quench of the insulator on the channel with PET-MAD, 10 runs (325 atoms): 793 to 2,318 s each on 16 vCPUs (AMD EPYC, Intel Xeon).", "r²SCAN relaxation of the stack in the DFT code, 10 runs (415 atoms): 409 to 897 s each on 16 vCPUs (AMD EPYC, Intel Xeon)."]}